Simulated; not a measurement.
{"material": "amorphous Si₈₆B₇Zn₇ oxide", "nominal_atomic_percent": {"B": 2.42, "O": 65.46, "Si": 29.71, "Zn": 2.42}, "how_its_cells_were_made": "The learned potential PET-MAD-S 1.6 cooled 6 melts of about 100 atoms (starting temperature 4400 to 4500 K) at 120 K/ps, with its pressure corrected to DFT's, to 45% of their starting temperature, and then to 300 K in a few ps. VASP, in r²SCAN+rVV10 without spin, then relaxed each glass's atoms and volume at 0 K. Springs kept the hot anions from pairing. So fast a quench leaves more disorder than a real glass has, and the composition may really crystallise or unmix.", "caution": "Some of these results are doubtful; see the notes after them.", "cell": "Number 3 of 6. One cell's values scatter about the glass's.", "atoms_in_the_cell": {"B": 4, "O": 66, "Si": 29, "Zn": 2}, "structure": {"method": "A learned potential's quench, last relaxed in r²SCAN+rVV10 by our DFT code.", "cubic_cell_side_angstrom": 11.627, "positions_angstrom": {"B": [[7.39, 4.63, 3.05], [3.99, 0.49, 4.0], [10.31, 5.2, 8.13], [0.51, 1.67, 8.1]], "O": [[10.22, 4.37, 9.03], [3.18, 3.55, 10.09], [9.22, 7.79, 9.23], [3.59, 3.38, 7.47], [9.18, 1.42, 9.78], [3.31, 9.37, 11.27], [10.7, 10.31, 1.68], [1.95, 4.76, 0.53], [0.68, 1.34, 2.2], [11.61, 2.42, 7.09], [5.39, 7.19, 1.27], [9.62, 10.45, 9.05], [6.19, 4.87, 3.65], [10.57, 3.44, 2.48], [1.09, 1.92, 4.8], [6.75, 7.87, 3.35], [7.76, 8.45, 11.2], [10.41, 6.04, 7.17], [5.98, 0.62, 10.79], [10.36, 8.71, 7.15], [4.61, 9.25, 3.17], [3.13, 8.1, 8.9], [4.58, 10.34, 9.32], [11.53, 7.37, 5.21], [5.78, 10.19, 6.02], [5.3, 7.94, 10.33], [4.22, 1.33, 8.96], [7.63, 4.95, 1.74], [11.28, 7.98, 2.6], [10.28, 8.14, 0.04], [2.29, 8.52, 4.07], [3.14, 5.97, 7.24], [2.51, 10.28, 2.06], [7.45, 10.31, 3.85], [1.54, 4.27, 6.01], [10.75, 3.76, 5.07], [8.37, 4.08, 3.83], [10.21, 5.84, 3.52], [7.52, 0.17, 5.93], [1.67, 3.49, 2.87], [3.93, 5.91, 11.09], [11.41, 0.63, 8.58], [11.39, 2.81, 0.06], [5.37, 0.48, 4.1], [8.93, 5.99, 11.25], [3.29, 1.48, 3.36], [2.89, 7.76, 1.65], [9.83, 1.19, 1.47], [8.6, 8.92, 1.97], [0.91, 8.93, 0.44], [9.23, 8.2, 4.34], [6.22, 9.64, 1.3], [6.43, 5.59, 11.08], [10.86, 11.48, 11.03], [8.1, 3.47, 11.19], [3.25, 11.05, 4.49], [4.03, 4.49, 5.13], [0.97, 7.38, 7.67], [4.15, 6.69, 3.79], [1.86, 5.8, 9.58], [3.92, 4.58, 2.38], [1.74, 5.97, 3.0], [7.84, 9.48, 7.53], [8.44, 10.95, 0.36], [6.47, 0.04, 8.3], [1.72, 1.93, 8.65]], "Si": [[9.99, 4.25, 3.72], [5.29, 6.69, 11.36], [2.31, 6.81, 8.37], [8.04, 8.84, 3.48], [4.62, 5.13, 3.75], [0.45, 3.1, 5.71], [3.09, 4.54, 6.45], [2.4, 9.12, 0.92], [5.66, 8.43, 2.27], [7.72, 9.55, 0.75], [2.7, 4.96, 10.72], [2.73, 7.23, 3.18], [4.08, 8.94, 9.92], [9.06, 7.54, 10.83], [3.19, 2.55, 8.81], [2.32, 4.71, 2.1], [7.76, 4.95, 0.12], [9.97, 11.4, 0.75], [11.09, 2.25, 1.51], [10.24, 0.21, 9.58], [6.46, 11.13, 4.84], [1.71, 1.95, 3.29], [5.29, 0.18, 9.42], [3.12, 9.8, 3.49], [11.27, 7.44, 6.79], [11.13, 8.82, 1.22], [10.57, 7.35, 3.9], [6.93, 10.76, 7.08], [9.24, 9.11, 8.25]], "Zn": [[9.97, 3.14, 10.53], [7.5, 1.64, 10.73]]}}, "density": {"method": "The volume that VASP's r²SCAN+rVV10 gave after the learned potential's quench.", "known_error": "It was 4% from the measured density (root mean square) in 45 oxide glasses and dense films.", "caution": "Some of these results are doubtful; see the notes after them.", "g_per_cm3": 2.16, "notes_on_the_results": {"caution": ["In this cell, 10% of the volume lies over 2.2 Å from any atom, where another cell of this glass has 3%. Such holes can put the density, the conductivity and the dielectric constants far under a dense film's."]}}, "thermal_conductivity": {"method": "Calculated by the harmonic theory of Allen and Feldman, in r²SCAN+rVV10 without spin, by our plane-wave PAW DFT code. That relaxed the cell's atoms again at its volume, to 0.003 eV/Å, and found its force constants by perturbation theory, at 500 eV and Γ. They were interpolated to 4×4×4 wavevectors, with the long-ranged forces of the Born charges. A mode's diffusivity sums its couplings to the others by the heat flux, and we gave that sum's delta function a Gaussian's standard deviation of 1.5 meV, which is four spacings of the lower half of the modes. The modes have Bose–Einstein statistics, and the structure is frozen at every temperature. Anharmonicity, the long free paths of sound waves, any electrons' heat and a film's interfaces are left out.", "known_error": "It usually reads low, and it failed its check on films. For about 55 bulk oxide glasses at room temperature, it gave a median 0.8 of the measured value, and 0.65 to 1.1 for eight in ten. About a quarter of those were measured as diffusivities, which we multiplied by our own heat capacities. For 19 oxide and nitride films the median was 0.8 too, but that range was 0.5 to 1.6, and it predicted the changes between one laboratory's films no better than assuming none. In–Zn and In–Ga–Zn oxides read 0.45 to 0.75, and no oxide of Hf or Zr could be checked. Other temperatures are nearly unchecked, and the cold values can be much lower still, as Si₃N₄'s was at 100 K.", "at_300_k_w_per_m_k": 0.799, "along_x_y_and_z_at_300_k_w_per_m_k": [0.777, 0.82, 0.799], "by_temperature_w_per_m_k": {"100 K": 0.414, "150 K": 0.564, "200 K": 0.668, "250 K": 0.743, "300 K": 0.799, "400 K": 0.875, "500 K": 0.924, "600 K": 0.955}}, "dielectric_response": {"method": "Perturbation theory in r²SCAN+rVV10 by our DFT code, on a shifted 2×2×2 mesh, with the ions' part from the harmonic modes at Γ. One soft mode can dominate that part in a cell.", "known_error": "These weren't themselves checked against measurements. In 356 oxide cells both constants were a median 2% above those of a method in VASP, whose static constant erred by about 25% against measured oxides. That one was 1.6 to 1.8 times too high for five of nine films with much La or Zr, and only 0.4 to 0.6 of the four highest measured constants, those of Nb₂O₅, SrTa₂O₆, LaLuO₃ and a bismuth borate.", "electronic_dielectric_constant": 2.11, "static_dielectric_constant": 3.8, "mean_born_charges_e": {"B": 2.17, "O": -1.59, "Si": 3.18, "Zn": 1.92}}, "notes_on_the_results": {"caution": ["In this cell, as last relaxed in r²SCAN+rVV10 by our DFT code, boron has only two neighbours within 2 Å at 1 of 4 sites. The learned potential's fast quench often leaves such atoms, which a real glass needn't have. In r²SCAN+rVV10, cells with them typically have a harmonic mode at 1,800 to 2,100 cm⁻¹, which cells without them lack."]}, "run_times": ["r²SCAN+rVV10 relaxation, perturbation theory with a field and Allen–Feldman sums in our DFT code (101 atoms): 487 s on 16 vCPUs (AMD EPYC)."]}